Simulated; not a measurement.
{"series": "insertion in a surface bond, as the reaction changes (crystal: Si; face: (001)-2×1 with rebonded SB steps; cover of the other sites: H; at a surface Si atom that is rebonded to a step)", "what_changes": "the reaction", "about": "These values are gathered from the members' own records, and the series may have further members that aren't given here. A pair of members is compared in the methods that have both. The methods disagree on it if two put it in opposite orders, each by more than any stated margin, and it's otherwise too close to tell if one is within that margin. Signs are counted likewise. A percentage is null where the mean size is within the margin. Agreement between methods doesn't show that they're right.", "quantities": [{"quantity": "the barrier from the lowest earlier minimum on the surface to the saddle, in eV", "methods_and_checks": ["Plane-wave PAW DFT on slabs in the DFT code, with no zero-point terms. A learned potential proposed the structures, r²SCAN+rVV10 converged them, and any other method is a single point on those. This sort of step hasn't been checked against measurements. Where 17 of our saddles' energies from the gas were set against experiments, mostly for small molecules on silicon and metals, r²SCAN+rVV10 was off by 0.38 eV on average (70% of their mean size), and too low in 16. On the same structures the error was 0.30 eV (55%) in rev-vdW-DF2, 0.28 eV (51%) in RPBE. RPBE has no dispersion term, so can put a state that dispersion binds, as it does a large adsorbed molecule, far too high. The methods' agreement is therefore also counted without it. A value “on a cluster” is a hybrid's on the slab, corrected to the named method on a cluster that is cut from it, and so isn't independent of that hybrid's."], "members": [{"member": "GeH₂(g) + H* → GeH₃*", "r²SCAN+rVV10": 0.22, "CCSD(T) on a cluster": 0.35, "HSE06-D3(BJ)": 0.3, "rev-vdW-DF2": 0.3, "RPBE": 0.09, "ωB97M-V": 0.45}, {"member": "SiCl₂(g) + H* → SiHCl₂*", "r²SCAN+rVV10": 0.62, "CCSD(T) on a cluster": 0.81, "HSE06-D3(BJ)": 0.82, "rev-vdW-DF2": 0.71, "RPBE": 0.34, "ωB97M-V": 0.93}, {"member": "SiHCl(g) + H* → SiH₂Cl*", "note": "Its value was withheld."}, {"member": "SiHSiH₃(g) + H* → SiH₂(SiH₃)*", "note": "A path with no barrier was found."}, {"member": "SiH₂(g) + H* → SiH₃*", "note": "A path with no barrier was found."}], "agreement": {"margin": 0.03, "all methods but CCSD(T) on a cluster and RPBE": {"on_each_member's_sign": {"agree": 2, "disagree": 0}, "on_each_pair's_order": {"agree": 1, "disagree": 0}}, "all methods": {"on_each_member's_sign": {"agree": 2, "disagree": 0}, "on_each_pair's_order": {"agree": 1, "disagree": 0}}, "HSE06-D3(BJ) against r²SCAN+rVV10": {"on_each_member's_sign": {"agree": 2, "disagree": 0}, "on_each_pair's_order": {"agree": 1, "disagree": 0}, "mean_difference": 0.14, "mean_absolute_difference_as_percent_of_the_mean_size": 33.3, "mean_absolute_difference_in_changes_between_members_as_percent_of_their_mean_size": 30.0}, "rev-vdW-DF2 against r²SCAN+rVV10": {"on_each_member's_sign": {"agree": 2, "disagree": 0}, "on_each_pair's_order": {"agree": 1, "disagree": 0}, "mean_difference": 0.085, "mean_absolute_difference_as_percent_of_the_mean_size": 20.2, "mean_absolute_difference_in_changes_between_members_as_percent_of_their_mean_size": 2.5}, "ωB97M-V against r²SCAN+rVV10": {"on_each_member's_sign": {"agree": 2, "disagree": 0}, "on_each_pair's_order": {"agree": 1, "disagree": 0}, "mean_difference": 0.27, "mean_absolute_difference_as_percent_of_the_mean_size": 64.3, "mean_absolute_difference_in_changes_between_members_as_percent_of_their_mean_size": 20.0}, "CCSD(T) on a cluster against r²SCAN+rVV10": {"on_each_member's_sign": {"agree": 2, "disagree": 0}, "on_each_pair's_order": {"agree": 1, "disagree": 0}, "mean_difference": 0.16, "mean_absolute_difference_as_percent_of_the_mean_size": 38.1, "mean_absolute_difference_in_changes_between_members_as_percent_of_their_mean_size": 15.0}, "RPBE against r²SCAN+rVV10": {"on_each_member's_sign": {"agree": 2, "disagree": 0}, "on_each_pair's_order": {"agree": 1, "disagree": 0}, "mean_difference": -0.205, "mean_absolute_difference_as_percent_of_the_mean_size": 48.8, "mean_absolute_difference_in_changes_between_members_as_percent_of_their_mean_size": 37.5}}}, {"quantity": "the largest rise on the whole way from the reactants to the products, any desorption included, in eV", "methods_and_checks": ["Plane-wave PAW DFT on slabs in the DFT code, with no zero-point terms. A learned potential proposed the structures, r²SCAN+rVV10 converged them, and any other method is a single point on those. This sort of step hasn't been checked against measurements. Where 17 of our saddles' energies from the gas were set against experiments, mostly for small molecules on silicon and metals, r²SCAN+rVV10 was off by 0.38 eV on average (70% of their mean size), and too low in 16. On the same structures the error was 0.30 eV (55%) in rev-vdW-DF2, 0.28 eV (51%) in RPBE. RPBE has no dispersion term, so can put a state that dispersion binds, as it does a large adsorbed molecule, far too high. The methods' agreement is therefore also counted without it. A value “on a cluster” is a hybrid's on the slab, corrected to the named method on a cluster that is cut from it, and so isn't independent of that hybrid's."], "members": [{"member": "GeH₂(g) + H* → GeH₃*", "r²SCAN+rVV10": 0.22, "CCSD(T) on a cluster": 0.35, "HSE06-D3(BJ)": 0.3, "rev-vdW-DF2": 0.3, "RPBE": 0.09, "ωB97M-V": 0.45}, {"member": "SiCl₂(g) + H* → SiHCl₂*", "r²SCAN+rVV10": 0.62, "CCSD(T) on a cluster": 0.81, "HSE06-D3(BJ)": 0.82, "rev-vdW-DF2": 0.71, "RPBE": 0.54, "ωB97M-V": 0.93}, {"member": "SiHCl(g) + H* → SiH₂Cl*", "note": "Its value was withheld."}, {"member": "SiHSiH₃(g) + H* → SiH₂(SiH₃)*", "note": "No saddle was found. Its own record lists a doubt.", "r²SCAN+rVV10": 0.0}, {"member": "SiH₂(g) + H* → SiH₃*", "note": "No saddle was found. Its own record lists a doubt.", "r²SCAN+rVV10": 0.0}], "agreement": {"margin": 0.03, "all methods but CCSD(T) on a cluster and RPBE": {"on_each_member's_sign": {"agree": 2, "disagree": 0}, "on_each_pair's_order": {"agree": 1, "disagree": 0}}, "all methods": {"on_each_member's_sign": {"agree": 2, "disagree": 0}, "on_each_pair's_order": {"agree": 1, "disagree": 0}}, "HSE06-D3(BJ) against r²SCAN+rVV10": {"on_each_member's_sign": {"agree": 2, "disagree": 0}, "on_each_pair's_order": {"agree": 1, "disagree": 0}, "mean_difference": 0.14, "mean_absolute_difference_as_percent_of_the_mean_size": 33.3, "mean_absolute_difference_in_changes_between_members_as_percent_of_their_mean_size": 30.0}, "rev-vdW-DF2 against r²SCAN+rVV10": {"on_each_member's_sign": {"agree": 2, "disagree": 0}, "on_each_pair's_order": {"agree": 1, "disagree": 0}, "mean_difference": 0.085, "mean_absolute_difference_as_percent_of_the_mean_size": 20.2, "mean_absolute_difference_in_changes_between_members_as_percent_of_their_mean_size": 2.5}, "ωB97M-V against r²SCAN+rVV10": {"on_each_member's_sign": {"agree": 2, "disagree": 0}, "on_each_pair's_order": {"agree": 1, "disagree": 0}, "mean_difference": 0.27, "mean_absolute_difference_as_percent_of_the_mean_size": 64.3, "mean_absolute_difference_in_changes_between_members_as_percent_of_their_mean_size": 20.0}, "CCSD(T) on a cluster against r²SCAN+rVV10": {"on_each_member's_sign": {"agree": 2, "disagree": 0}, "on_each_pair's_order": {"agree": 1, "disagree": 0}, "mean_difference": 0.16, "mean_absolute_difference_as_percent_of_the_mean_size": 38.1, "mean_absolute_difference_in_changes_between_members_as_percent_of_their_mean_size": 15.0}, "RPBE against r²SCAN+rVV10": {"on_each_member's_sign": {"agree": 2, "disagree": 0}, "on_each_pair's_order": {"agree": 1, "disagree": 0}, "mean_difference": -0.105, "mean_absolute_difference_as_percent_of_the_mean_size": 25.0, "mean_absolute_difference_in_changes_between_members_as_percent_of_their_mean_size": 12.5}}}, {"quantity": "the saddle's energy from the gas, in eV", "methods_and_checks": ["Plane-wave PAW DFT on slabs in the DFT code, with no zero-point terms. A learned potential proposed the structures, r²SCAN+rVV10 converged them, and any other method is a single point on those. This sort of step hasn't been checked against measurements. Where 17 of our saddles' energies from the gas were set against experiments, mostly for small molecules on silicon and metals, r²SCAN+rVV10 was off by 0.38 eV on average (70% of their mean size), and too low in 16. On the same structures the error was 0.30 eV (55%) in rev-vdW-DF2, 0.28 eV (51%) in RPBE. RPBE has no dispersion term, so can put a state that dispersion binds, as it does a large adsorbed molecule, far too high. The methods' agreement is therefore also counted without it. A value “on a cluster” is a hybrid's on the slab, corrected to the named method on a cluster that is cut from it, and so isn't independent of that hybrid's."], "members": [{"member": "GeH₂(g) + H* → GeH₃*", "r²SCAN+rVV10": -0.83, "CCSD(T) on a cluster": -0.52, "HSE06-D3(BJ)": -0.81, "rev-vdW-DF2": -0.67, "RPBE": -0.29, "ωB97M-V": -0.44}, {"member": "SiCl₂(g) + H* → SiHCl₂*", "r²SCAN+rVV10": -0.09, "CCSD(T) on a cluster": 0.22, "HSE06-D3(BJ)": -0.18, "rev-vdW-DF2": 0.06, "RPBE": 0.54, "ωB97M-V": 0.29}, {"member": "SiHCl(g) + H* → SiH₂Cl*", "note": "Its value was withheld."}, {"member": "SiHSiH₃(g) + H* → SiH₂(SiH₃)*", "note": "A path with no barrier was found."}, {"member": "SiH₂(g) + H* → SiH₃*", "note": "A path with no barrier was found."}], "agreement": {"margin": 0.03, "all methods but CCSD(T) on a cluster and RPBE": {"on_each_member's_sign": {"agree": 1, "disagree": 1}, "on_each_pair's_order": {"agree": 1, "disagree": 0}}, "all methods": {"on_each_member's_sign": {"agree": 1, "disagree": 1}, "on_each_pair's_order": {"agree": 1, "disagree": 0}}, "HSE06-D3(BJ) against r²SCAN+rVV10": {"on_each_member's_sign": {"agree": 2, "disagree": 0}, "on_each_pair's_order": {"agree": 1, "disagree": 0}, "mean_difference": -0.035, "mean_absolute_difference_as_percent_of_the_mean_size": 12.0, "mean_absolute_difference_in_changes_between_members_as_percent_of_their_mean_size": 14.9}, "rev-vdW-DF2 against r²SCAN+rVV10": {"on_each_member's_sign": {"agree": 1, "disagree": 1}, "on_each_pair's_order": {"agree": 1, "disagree": 0}, "mean_difference": 0.155, "mean_absolute_difference_as_percent_of_the_mean_size": 33.7, "mean_absolute_difference_in_changes_between_members_as_percent_of_their_mean_size": 1.4}, "ωB97M-V against r²SCAN+rVV10": {"on_each_member's_sign": {"agree": 1, "disagree": 1}, "on_each_pair's_order": {"agree": 1, "disagree": 0}, "mean_difference": 0.385, "mean_absolute_difference_as_percent_of_the_mean_size": 83.7, "mean_absolute_difference_in_changes_between_members_as_percent_of_their_mean_size": 1.4}, "CCSD(T) on a cluster against r²SCAN+rVV10": {"on_each_member's_sign": {"agree": 1, "disagree": 1}, "on_each_pair's_order": {"agree": 1, "disagree": 0}, "mean_difference": 0.31, "mean_absolute_difference_as_percent_of_the_mean_size": 67.4, "mean_absolute_difference_in_changes_between_members_as_percent_of_their_mean_size": 0.0}, "RPBE against r²SCAN+rVV10": {"on_each_member's_sign": {"agree": 1, "disagree": 1}, "on_each_pair's_order": {"agree": 1, "disagree": 0}, "mean_difference": 0.585, "mean_absolute_difference_as_percent_of_the_mean_size": 127.2, "mean_absolute_difference_in_changes_between_members_as_percent_of_their_mean_size": 12.2}}}, {"quantity": "the adsorption energy, in eV", "methods_and_checks": ["Plane-wave PAW DFT on slabs in the DFT code, with no zero-point terms. A learned potential proposed the structures, r²SCAN+rVV10 converged them, and any other method is a single point on those. This sort of step hasn't been checked against measurements. Where 17 of our saddles' energies from the gas were set against experiments, mostly for small molecules on silicon and metals, r²SCAN+rVV10 was off by 0.38 eV on average (70% of their mean size), and too low in 16. On the same structures the error was 0.30 eV (55%) in rev-vdW-DF2, 0.28 eV (51%) in RPBE. RPBE has no dispersion term, so can put a state that dispersion binds, as it does a large adsorbed molecule, far too high. The methods' agreement is therefore also counted without it. A value “on a cluster” is a hybrid's on the slab, corrected to the named method on a cluster that is cut from it, and so isn't independent of that hybrid's."], "members": [{"member": "GeH₂(g) + H* → GeH₃*", "r²SCAN+rVV10": -1.05, "CCSD(T) on a cluster": -0.86, "HSE06-D3(BJ)": -1.11, "rev-vdW-DF2": -0.97, "RPBE": -0.38, "ωB97M-V": -0.88}, {"member": "SiCl₂(g) + H* → SiHCl₂*", "r²SCAN+rVV10": -0.71, "CCSD(T) on a cluster": -0.59, "HSE06-D3(BJ)": -1.0, "rev-vdW-DF2": -0.65, "RPBE": 0.2, "ωB97M-V": -0.65}, {"member": "SiHCl(g) + H* → SiH₂Cl*", "note": "Its own record lists a doubt.", "r²SCAN+rVV10": -1.21, "HSE06-D3(BJ)": -1.25, "rev-vdW-DF2": -1.06, "RPBE": -0.48, "ωB97M-V on a cluster": -0.59}], "agreement": {"margin": 0.03, "all methods but CCSD(T) on a cluster and RPBE and ωB97M-V on a cluster": {"on_each_member's_sign": {"agree": 3, "disagree": 0}, "on_each_pair's_order": {"agree": 3, "disagree": 0}}, "all methods": {"on_each_member's_sign": {"agree": 2, "disagree": 1}, "on_each_pair's_order": {"agree": 3, "disagree": 0}}, "HSE06-D3(BJ) against r²SCAN+rVV10": {"on_each_member's_sign": {"agree": 3, "disagree": 0}, "on_each_pair's_order": {"agree": 3, "disagree": 0}, "mean_difference": -0.13, "mean_absolute_difference_as_percent_of_the_mean_size": 13.1, "mean_absolute_difference_in_changes_between_members_as_percent_of_their_mean_size": 50.0}, "rev-vdW-DF2 against r²SCAN+rVV10": {"on_each_member's_sign": {"agree": 3, "disagree": 0}, "on_each_pair's_order": {"agree": 3, "disagree": 0}, "mean_difference": 0.0967, "mean_absolute_difference_as_percent_of_the_mean_size": 9.8, "mean_absolute_difference_in_changes_between_members_as_percent_of_their_mean_size": 18.0}, "ωB97M-V against r²SCAN+rVV10": {"on_each_member's_sign": {"agree": 2, "disagree": 0}, "on_each_pair's_order": {"agree": 1, "disagree": 0}, "mean_difference": 0.115, "mean_absolute_difference_as_percent_of_the_mean_size": 13.1, "mean_absolute_difference_in_changes_between_members_as_percent_of_their_mean_size": 32.4}, "RPBE against r²SCAN+rVV10": {"on_each_member's_sign": {"agree": 2, "disagree": 1}, "on_each_pair's_order": {"agree": 3, "disagree": 0}, "mean_difference": 0.77, "mean_absolute_difference_as_percent_of_the_mean_size": 77.8, "mean_absolute_difference_in_changes_between_members_as_percent_of_their_mean_size": 48.0}, "CCSD(T) on a cluster against r²SCAN+rVV10": {"on_each_member's_sign": {"agree": 2, "disagree": 0}, "on_each_pair's_order": {"agree": 1, "disagree": 0}, "mean_difference": 0.155, "mean_absolute_difference_as_percent_of_the_mean_size": 17.6, "mean_absolute_difference_in_changes_between_members_as_percent_of_their_mean_size": 20.6}}}, {"quantity": "the reaction energy, in eV", "methods_and_checks": ["Plane-wave PAW DFT on slabs in the DFT code, with no zero-point terms. A learned potential proposed the structures, r²SCAN+rVV10 converged them, and any other method is a single point on those. This sort of step hasn't been checked against measurements. Where 17 of our saddles' energies from the gas were set against experiments, mostly for small molecules on silicon and metals, r²SCAN+rVV10 was off by 0.38 eV on average (70% of their mean size), and too low in 16. On the same structures the error was 0.30 eV (55%) in rev-vdW-DF2, 0.28 eV (51%) in RPBE. RPBE has no dispersion term, so can put a state that dispersion binds, as it does a large adsorbed molecule, far too high. The methods' agreement is therefore also counted without it. A value “on a cluster” is a hybrid's on the slab, corrected to the named method on a cluster that is cut from it, and so isn't independent of that hybrid's."], "members": [{"member": "GeH₂(g) + H* → GeH₃*", "r²SCAN+rVV10": -2.27, "CCSD(T) on a cluster": -2.09, "HSE06-D3(BJ)": -2.31, "rev-vdW-DF2": -1.99, "RPBE": -1.67, "ωB97M-V": -2.0}, {"member": "SiCl₂(g) + H* → SiHCl₂*", "r²SCAN+rVV10": -2.08, "CCSD(T) on a cluster": -1.99, "HSE06-D3(BJ)": -2.21, "rev-vdW-DF2": -1.79, "RPBE": -1.21, "ωB97M-V": -1.87}, {"member": "SiHCl(g) + H* → SiH₂Cl*", "note": "Its own record lists a doubt.", "r²SCAN+rVV10": -2.57, "HSE06-D3(BJ)": -2.65, "rev-vdW-DF2": -2.29, "RPBE": -1.84}, {"member": "SiHSiH₃(g) + H* → SiH₂(SiH₃)*", "note": "Its own record lists a doubt.", "r²SCAN+rVV10": -3.04, "CCSD(T) on a cluster": -2.9, "HSE06-D3(BJ)": -3.19, "rev-vdW-DF2": -2.84, "RPBE": -2.33, "ωB97M-V": -2.83}, {"member": "SiH₂(g) + H* → SiH₃*", "note": "Its own record lists a doubt.", "r²SCAN+rVV10": -2.97, "CCSD(T) on a cluster": -2.73, "HSE06-D3(BJ)": -3.03, "rev-vdW-DF2": -2.75, "RPBE": -2.48, "ωB97M-V": -2.67}], "agreement": {"margin": 0.03, "all methods but CCSD(T) on a cluster and RPBE": {"on_each_member's_sign": {"agree": 5, "disagree": 0}, "on_each_pair's_order": {"agree": 10, "disagree": 0}}, "all methods": {"on_each_member's_sign": {"agree": 5, "disagree": 0}, "on_each_pair's_order": {"agree": 9, "disagree": 1}}, "HSE06-D3(BJ) against r²SCAN+rVV10": {"on_each_member's_sign": {"agree": 5, "disagree": 0}, "on_each_pair's_order": {"agree": 10, "disagree": 0}, "mean_difference": -0.092, "mean_absolute_difference_as_percent_of_the_mean_size": 3.6, "mean_absolute_difference_in_changes_between_members_as_percent_of_their_mean_size": 11.1}, "rev-vdW-DF2 against r²SCAN+rVV10": {"on_each_member's_sign": {"agree": 5, "disagree": 0}, "on_each_pair's_order": {"agree": 10, "disagree": 0}, "mean_difference": 0.254, "mean_absolute_difference_as_percent_of_the_mean_size": 9.8, "mean_absolute_difference_in_changes_between_members_as_percent_of_their_mean_size": 9.2}, "ωB97M-V against r²SCAN+rVV10": {"on_each_member's_sign": {"agree": 4, "disagree": 0}, "on_each_pair's_order": {"agree": 6, "disagree": 0}, "mean_difference": 0.248, "mean_absolute_difference_as_percent_of_the_mean_size": 9.6, "mean_absolute_difference_in_changes_between_members_as_percent_of_their_mean_size": 9.2}, "RPBE against r²SCAN+rVV10": {"on_each_member's_sign": {"agree": 5, "disagree": 0}, "on_each_pair's_order": {"agree": 9, "disagree": 1}, "mean_difference": 0.68, "mean_absolute_difference_as_percent_of_the_mean_size": 26.3, "mean_absolute_difference_in_changes_between_members_as_percent_of_their_mean_size": 34.0}, "CCSD(T) on a cluster against r²SCAN+rVV10": {"on_each_member's_sign": {"agree": 4, "disagree": 0}, "on_each_pair's_order": {"agree": 6, "disagree": 0}, "mean_difference": 0.163, "mean_absolute_difference_as_percent_of_the_mean_size": 6.3, "mean_absolute_difference_in_changes_between_members_as_percent_of_their_mean_size": 13.7}}}]}